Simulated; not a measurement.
{"formula": "ZrPdPt4", "space_group": "Cmcm", "property": "relaxed structure and formation energy", "method": {"name": "r²SCAN", "program": "our DFT code", "known_error": "On alloys and other crystals with few anions or none in our tests, it missed measured formation enthalpies by 0.05 eV per atom and volumes by 1.5% on average. Its competing phases and elements may have used any of our builds. Put on one zero, their energies agreed within 0.13 meV per atom in nine of ten, but about one magnetic run in fifty ended in another state."}, "notes": ["A learned potential took the relaxation's first steps, and DFT finished it. No distortion of lower symmetry was looked for, except any that an order of spins or orbitals brings, so the crystal may be unstable against one.", "The values with spin–orbit coupling rest on a further run, with no atom moved. All the others leave it out. In our tests on six compounds, our DFT code and VASP differed by 0.01 eV per atom on average in the coupling's effect on the formation energy.", "The hull is built from a list of measured and predicted phases of these elements, in the same method. Most of those were relaxed by a learned potential and then loosely by DFT, which in a few left the potential's cell as it was.", "In our tests the cohesive energies of 22 transition metals missed by 0.4 eV per atom on average, and a compound carries its elements' errors in proportion.", "The states at the Fermi level are averaged over about 0.1 eV.", "A label such as Pt1 counts that element's sites, in the structure's order.", "The formation energy is relative to ω-Zr (lower in r²SCAN than its usual form), fcc Pd (ferromagnetic in r²SCAN, unlike the real metal; the moments lower that metal by about 10 meV per Pd atom) and fcc Pt.", "Our list of phases has no other structure of this formula, so none was compared."], "values": {"formation_energy_eV_per_atom": -0.757, "energy_above_hull_meV_per_atom": 11, "cohesive_energy_eV_per_atom": 6.18, "band_gap_eV": 0.0, "states_at_fermi_level_per_eV_per_atom": 0.57, "unenhanced_sommerfeld_coefficient_mJ_per_K2_per_mol_of_atoms": 1.35, "density_g_per_cm3": 17.01, "volume_Å3_per_atom": 15.91, "magnetic_order": "none", "formation_energy_with_spin_orbit_eV_per_atom": -0.73, "band_gap_with_spin_orbit_eV": 0.0, "states_at_fermi_level_with_spin_orbit_per_eV_per_atom": 0.58, "dimensions_of_bonding": 3, "is_polar": false, "nearest_neighbours_Å": {"Zr–Pd": 2.78, "Pt–Pt": 2.79}, "neighbours": {"Zr": "2 Pd at 2.78 Å and 10 Pt (6 at 2.82, 2 at 2.83 and 2 at 2.86 Å) [cuboctahedron]", "Pd": "2 Zr at 2.78 Å and 10 Pt at 2.81 to 2.87 Å [cuboctahedron]", "Pt1": "8 Pt (4 at 2.79 and 4 at 2.82 Å), 2 Zr at 2.83 Å and 2 Pd at 2.87 Å [cuboctahedron]", "Pt2": "8 Pt (2 at 2.81, 4 at 2.82 and 2 at 2.85 Å), 2 Pd at 2.82 Å and 2 Zr at 2.82 Å [cuboctahedron]", "Pt3": "6 Pt at 2.79 to 2.85 Å, 3 Pd (1 at 2.81 and 2 at 2.83 Å) and 3 Zr (2 at 2.82 and 1 at 2.86 Å) [cuboctahedron]"}, "shortest_distances_of_other_pairs_Å": {"Zr–Zr": 3.95, "Pd–Pd": 3.95}, "lowest_mixture_of_other_formulas": [{"formula": "ZrPd2Pt5", "space_group": "I4/mmm", "share_of_atoms": 0.667, "formation_energy_eV_per_atom": -0.593, "structure_is_by_analogy": true}, {"formula": "ZrPt3", "space_group": "P6_3/mmc", "share_of_atoms": 0.333, "formation_energy_eV_per_atom": -1.119, "structure_is_from": "the Materials Project"}], "energy_above_that_mixture_meV_per_atom": 11}, "structure": {"cell": {"a": 3.949, "b": 11.972, "c": 8.076}, "sites": [["Zr", "4c", 0, 0.1656, 0.25], ["Pd", "4c", 0, 0.8292, 0.25], ["Pt", "4a", 0, 0, 0], ["Pt", "4c", 0, 0.4974, 0.25], ["Pt", "8f", 0, 0.3348, 0.5003]], "relaxed_in": "r²SCAN", "before_relaxation": {"source": "a calculated one from the Alexandria database", "space_group": "Cmcm", "cell": {"a": 3.994, "b": 12.047, "c": 8.122}, "sites": [["Zr", "4c", 0, 0.1659, 0.25], ["Pd", "4c", 0, 0.8303, 0.25], ["Pt", "4a", 0, 0, 0], ["Pt", "4c", 0, 0.4977, 0.25], ["Pt", "8f", 0, 0.3346, 0.5007]]}}, "notes_on_the_results": {"notes": ["No lower state came from starting with parallel spins."]}, "run_times": {"relaxation_and_ground_state": ["The learned potential PET-MAD, first guess at the structure, which DFT may not use (12 atoms): 14 s on 4 vCPUs (AMD EPYC).", "Our DFT code, r²SCAN single point, 5 runs (12 atoms): from 19 s (162 k-points, light settings) to 51 s (432 k-points) on 4 vCPUs (Intel Xeon), summing to 2.9 min.", "Our DFT code, r²SCAN relaxation (12 atoms, 240 k-points, 5 steps): 20 s on 16 vCPUs (Intel Xeon).", "Our DFT code, r²SCAN single point with band energies (12 atoms, 240 k-points, bands at 217 k-points): 39 s on 16 vCPUs (Intel Xeon).", "Our DFT code, r²SCAN single point with density of states (12 atoms, 96 k-points, 768-point k-mesh for the density of states): 11 s on 16 vCPUs (Intel Xeon).", "Our DFT code, r²SCAN+SOC single point with density of states (12 atoms, 96 k-points, 768-point k-mesh for the density of states): 26 s on 16 vCPUs (AMD EPYC).", "Together these used 38 vCPU-minutes."]}}